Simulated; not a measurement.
{"formula": "Sr8Ag3Au2", "space_group": "Cmmm", "property": "electric field gradients and quadrupole couplings", "method": {"name": "r²SCAN", "program": "dft", "known_error": "These runs use's own PAW data, which differ from the ground state's."}, "notes": ["The gradients are for atoms at rest. Vzz is the tensor's principal value of largest size. A coupling is the size of eQVzz/h, for the isotope's tabulated quadrupole moment Q (Stone, IAEA, INDC(NDS)-0833, 2021). A site's number counts its element's sites in the structure's order.", "Spin–orbit coupling is left out, which can move the gradients at and beside Au. In our tests it moved some heavy elements' by next to nothing, and Bi's in Bi₂Se₃ by over half."], "caution": "Some of these results are doubtful; see the notes after them.", "values": {"sites": {"Sr1": {"Vzz_1e21_V_per_m2": -0.72, "asymmetry": 0.57, "isotope": "87Sr", "quadrupole_coupling_size_MHz": 5.29, "highest_NQR_line_MHz": 0.859}, "Sr2": {"Vzz_1e21_V_per_m2": 3.46, "asymmetry": 0.74, "isotope": "87Sr", "quadrupole_coupling_size_MHz": 25.5, "highest_NQR_line_MHz": 4.06}, "Sr3": {"Vzz_1e21_V_per_m2": -2.9, "asymmetry": 0.41, "isotope": "87Sr", "quadrupole_coupling_size_MHz": 21.4, "highest_NQR_line_MHz": 3.51}, "Ag1": {"Vzz_1e21_V_per_m2": -1.45, "asymmetry": 0.9}, "Ag2": {"Vzz_1e21_V_per_m2": 2.85, "asymmetry": 0.05}, "Au": {"Vzz_1e21_V_per_m2": -2.19, "asymmetry": 0.47, "Vzz_axis": "along b", "isotope": "197Au", "quadrupole_coupling_size_MHz": 28.9, "highest_NQR_line_MHz": 15.0}}}, "structure": {"cell": {"a": 10.908, "b": 15.411, "c": 5.46}, "sites": [["Sr", "4i", 0, 0.1264, 0], ["Sr", "4i", 0, 0.374, 0], ["Sr", "8q", 0.2484, 0.3738, 0.5], ["Ag", "2c", 0.5, 0, 0.5], ["Ag", "4g", 0.2505, 0, 0], ["Au", "4j", 0, 0.2476, 0.5]], "relaxed_in": "r²SCAN", "starting_structure": "a calculated one from the Alexandria database"}, "ground_state": {"method": "r²SCAN", "program": "dft", "energy_above_hull_meV_per_atom": 79, "magnetic_order": "none"}, "notes_on_the_results": {"notes": ["At Au, a coarser mesh of k-points changes the gradient by 11%.", "By Löwdin's projections in the DFT code, Au's d orbitals hold 9.69 electrons, and dxy + dx²−y² − (dxz + dyz)/2 − dz² is −0.01, with z along the axis of Vzz. These counts move charge from anions to cations, so they compare only between sites with like neighbours, and to about 0.03 electron. A positive imbalance makes Vzz more positive, but uneven p orbitals, which aren't counted, often outweigh it.", "The gradient at Au is less sure than the known error says. Those of linear gold(I) were 11 to 38% too small, and those of square-planar gold(III) up to 1.9 mm/s off, most of all where the measured one is near zero.", "At Sr1, Sr2, Sr3, Ag1 and Ag2, a coarser mesh of k-points may change the gradient by up to a quarter, or by 0.04 × 10²¹ V/m² where it is small.", "Where the asymmetry is near 1, Vzz's sign and axis say little."]}, "run_times": {"this_property": ["r²SCAN single point with electric field gradients (13 atoms, 432 k-points): 2.8 min on 4 vCPUs (Intel Xeon).", "r²SCAN single point with electric field gradients on a coarser k-mesh as a check (13 atoms, 224 k-points): 47 s on 4 vCPUs (Intel Xeon).", "r²SCAN single point (13 atoms, 224 k-points): 44 s on 16 vCPUs (Intel Xeon).", "Together these used 26 vCPU-minutes."]}}